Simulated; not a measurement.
{"formula": "La4TiO4Se4", "space_group": "C2/m", "property": "phonon spectrum", "method": {"name": "harmonic phonons by finite displacements in r²SCAN", "program": "Our DFT code for the forces and phonopy 4.13 for the interpolation, with our own scripts for the force constants and sums", "known_error": "In our tests of r²SCAN, 11 of 136 crystals with a measured structure had an imaginary mode, and in 7 crystals whose lowest mode was at 20i to 73i cm⁻¹, VASP's lay within 9 cm⁻¹ of it."}, "notes": ["The force constants are from frozen waves at 6 distinct wavevectors, on a superlattice that is at least 7 Å across.", "The LO–TO splitting is from Born charges and ε∞ found by perturbation theory in our DFT code with r²SCAN.", "The optical frequencies at Γ are without the shift of the longitudinal modes.", "The zone's boundary is listed only where a wave doubles the cell.", "The dispersion's lines are in the reciprocal axes of the conventional cell, and run from Γ up to the wave that doubles the primitive cell. A point with * is interpolated, which is least sure for the lowest branches, and can make a real mode imaginary. At ζ = 0 the longitudinal modes have their shift for that direction. On a superlattice under 10 Å across, a low mode with * can be off by half or more, as one was in our test of HfVGe.", "A negative frequency is an imaginary one.", "Wavevectors q are in the reciprocal axes of the conventional cell."], "caution": "Some of these results are doubtful; see the notes after them.", "values": {"has_imaginary_modes": true, "most_imaginary_frequency_cm-1": -112, "most_imaginary_at": "Γ", "highest_frequency_cm-1": 617, "optical_frequencies_at_gamma_cm-1": [-112, 68, 75, 81, 85, 89, 96, 99, 99, 103, 103, 113, 114, 124, 129, 132, 143, 159, 167, 172, 173, 185, 226, 271, 311, 315, 317, 342, 352, 355, 371, 401, 431, 437, 539, 609], "highest_longitudinal_frequency_at_gamma_cm-1": 611, "frequencies_at_zone_boundary_cm-1": {"q = (0, 0, 1/2)": [-112, 31, 44, 51, 54, 72, 80, 90, 91, 95, 100, 100, 105, 113, 116, 118, 122, 122, 136, 141, 160, 164, 174, 179, 184, 230, 286, 313, 316, 323, 344, 369, 373, 382, 398, 438, 451, 594, 612], "q = (1, 0, 0)": [-112, 33, 52, 57, 61, 76, 83, 84, 89, 90, 100, 104, 107, 112, 116, 122, 122, 123, 140, 141, 143, 156, 161, 184, 187, 232, 279, 316, 316, 321, 343, 365, 381, 399, 407, 449, 450, 534, 612], "q = (1, 0, 1/2)": [-112, 36, 37, 58, 71, 72, 72, 80, 96, 96, 99, 100, 107, 113, 118, 120, 123, 125, 140, 146, 147, 160, 171, 174, 202, 231, 271, 312, 317, 317, 341, 353, 355, 370, 402, 447, 473, 574, 605], "q = (1/2, 1/2, 0)": [-59, 80, 87, 88, 90, 93, 100, 105, 108, 109, 116, 121, 122, 131, 136, 138, 140, 141, 142, 147, 149, 160, 185, 192, 201, 224, 264, 283, 295, 310, 320, 329, 332, 412, 426, 455, 468, 512, 566], "q = (1/2, 1/2, 1/2)": [-59, 69, 79, 90, 93, 98, 99, 106, 107, 114, 121, 121, 123, 130, 133, 140, 140, 143, 147, 147, 150, 162, 174, 194, 199, 224, 265, 283, 294, 309, 320, 330, 330, 413, 424, 455, 471, 514, 565]}, "dispersion_cm-1": {"(ζ, 0, 0)": {"ζ = 0": [-112, 0, 0, 0, 67, 75, 81, 85, 92, 96, 99, 99, 103, 103, 113, 114, 124, 129, 133, 159, 167, 169, 173, 176, 185, 227, 280, 311, 315, 334, 352, 355, 371, 395, 401, 437, 450, 540, 609], "ζ = 1/2*": [-112, 27, 29, 51, 62, 75, 80, 86, 89, 94, 98, 103, 105, 105, 112, 118, 124, 128, 134, 150, 157, 162, 169, 181, 186, 230, 279, 313, 316, 324, 349, 360, 376, 400, 403, 437, 455, 536, 612], "ζ = 1": [-112, 33, 52, 57, 61, 76, 83, 84, 89, 90, 100, 104, 107, 112, 116, 122, 122, 123, 140, 141, 143, 156, 161, 184, 187, 232, 279, 316, 316, 321, 343, 365, 381, 399, 407, 449, 450, 534, 612]}, "(0, ζ, 0)": {"ζ = 0": [0, 0, 0, 57, 67, 75, 81, 86, 89, 96, 99, 99, 103, 103, 113, 124, 129, 132, 143, 159, 166, 167, 172, 173, 185, 226, 271, 315, 317, 342, 352, 355, 365, 401, 416, 431, 437, 539, 609], "ζ = 1/2*": [-59, 79, 87, 88, 90, 93, 99, 105, 108, 108, 118, 119, 122, 132, 135, 139, 141, 142, 142, 147, 149, 159, 185, 195, 198, 225, 264, 283, 294, 311, 318, 330, 331, 412, 427, 450, 473, 511, 566], "ζ = 1": [-112, 33, 52, 57, 61, 76, 83, 84, 89, 90, 100, 104, 107, 112, 116, 122, 122, 123, 140, 141, 143, 156, 161, 184, 187, 232, 279, 316, 316, 321, 343, 365, 381, 399, 407, 449, 450, 534, 612]}, "(0, 0, ζ)": {"ζ = 0": [-112, 0, 0, 0, 68, 75, 81, 85, 89, 99, 99, 103, 103, 104, 113, 114, 124, 129, 139, 159, 163, 167, 173, 176, 185, 227, 285, 311, 315, 328, 352, 355, 371, 371, 401, 437, 460, 600, 609], "ζ = 1/4*": [-112, 20, 25, 44, 61, 66, 84, 88, 90, 98, 100, 100, 103, 109, 113, 115, 123, 128, 139, 149, 159, 167, 175, 179, 183, 228, 285, 313, 314, 325, 349, 361, 373, 377, 400, 437, 456, 597, 611], "ζ = 1/2": [-112, 31, 44, 51, 54, 72, 80, 90, 91, 95, 100, 100, 105, 113, 116, 118, 122, 122, 136, 141, 160, 164, 174, 179, 184, 230, 286, 313, 316, 323, 344, 369, 373, 382, 398, 438, 451, 594, 612]}}, "density_of_states": {"bin_width_cm-1": 40, "percent_of_modes": [1, 8, 22, 21, 10, 3, 2, 8, 6, 3, 4, 4, 1, 1, 2, 1], "percent_imaginary": 1.3}, "mean_frequency_cm-1": null, "zero_point_energy_meV_per_atom": null, "vibrational_entropy_J_per_K_mol_atoms": null, "isochoric_heat_capacity_J_per_K_mol_atoms": null}, "structure": {"cell": {"a": 16.536, "b": 3.924, "c": 10.017, "beta": 117.81}, "sites": [["La", "4i", 0.2245, 0, 0.3222], ["La", "4i", 0.4762, 0, 0.6724], ["Ti", "2a", 0, 0, 0], ["O", "4i", 0.0497, 0, 0.2126], ["O", "4i", 0.3176, 0, 0.5914], ["Se", "4i", 0.1154, 0, 0.6292], ["Se", "4i", 0.3854, 0, 0.9823]], "relaxed_in": "r²SCAN", "starting_structure": "a calculated one, made by putting other elements into a structure from the Materials Project or the Crystallography Open Database and relaxing it with the learned potential PET-OMat"}, "ground_state": {"method": "r²SCAN", "program": "our DFT code", "energy_above_hull_meV_per_atom": 17, "magnetic_order": "none"}, "notes_on_the_results": {"notes": ["There are imaginary modes at 6 of the 6 wavevectors that were calculated. The lowest calculated mode is 112i cm⁻¹ at Γ. It has 81% of its kinetic energy on Ti and 19% on Se, and moves the atoms mostly along b. Ti moves furthest. So the crystal would distort at 0 K, unless zero-point motion prevents it. Heat can make such a structure stable, which harmonic phonons can't show.", "The sums over the modes don't count as values, since they need every mode to be real. With every imaginary mode, which is 1.3% of all, taken as a real one of the same size, the sums over the zone give a mean frequency of 211 cm⁻¹, a zero-point energy of 39.3 meV per atom, and at 298 K an entropy of 31.4 and a heat capacity of 22.3 J/(K·mol of atoms). The lowest gap in the spectrum runs from 232 to 259 cm⁻¹.", "The remaining notes are on the crystal's structure and ground state.", "At its size, the gap in r²SCAN is typically 20 to 40% too narrow, by our tests, and can be under half the real one."]}, "run_times": {"this_property": ["Our DFT code, r²SCAN single point, 113 runs: from 15 s (13 atoms, 192 k-points) to 1.7 min (26 atoms, 96 k-points) on 16 vCPUs (AMD EPYC), summing to 98 min.", "Our DFT code, r²SCAN DFPT permittivity and Born charges with their ground state (13 atoms, 81 k-points, 192-point k-mesh for the density and further k-points of its own for the field's response): 3.1 min on 16 vCPUs (AMD EPYC).", "phonopy, phonon spectrum and thermal properties from given force constants (13 atoms): 6 s on 4 vCPUs (AMD EPYC).", "phonopy, phonon density of states from given force constants (13 atoms): 4 s on 4 vCPUs (AMD EPYC).", "phonopy, phonon dispersion from given force constants (13 atoms): 2 s on 4 vCPUs (AMD EPYC).", "Together these used 27 vCPU-hours."]}}